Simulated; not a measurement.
{"formula": "SrCaPb", "space_group": "Pnma", "property": "orbital make-up of the electronic states", "method": {"name": "r²SCAN, with Löwdin's projections of the states", "program": "our DFT code", "known_error": "In our tests on 61 crystals, our DFT code and VASP agreed within 0.05 eV on a centre and 1 point on a share nine times in ten, but another choice of orbitals often changes a share by 10 to 60% of itself, and typically moves a centre by 0.1 eV, or by 0.3 for an early metal's d and 0.7 for a metal's p."}, "notes": ["Our DFT code projects the states on free atoms' orbitals, made orthogonal by Löwdin's method, and our own script averages over energy, so counts and shares are approximate.", "A shell's centre is the mean energy of the middle 80% of its filled states, over all its element's atoms, and its marks are the means around their 10% and 90% points. Its count includes its share of the bonds, so a formally empty shell has one too.", "Energies are from the valence-band top, and states are counted down to −17 eV. A shell may have gaps between its marks, so its centre is a mean and needn't be a level. Weight in a distant band can pull a mark far out, and the centre too.", "The shares of the highest filled and the lowest empty state are means over any states that are degenerate with them. Those within 0.3 eV can differ, since a flatter band nearby can outweigh that state.", "The rest of the states lies in shells that aren't named, such as most elements' outer s, or in no orbital, as between the atoms. Most metals' empty p shells aren't projected on, so their neighbours' counts and shares take in part of that weight.", "The empty d shells of Sr and Ca are projected on for the shares, and not for the counts.", "The d shells of Sr and Ca are wide enough to take in part of the neighbours' states, so their weight in the filled states can be too high.", "These states are calculated without spin–orbit coupling, which would split Pb 6p.", "The remaining notes are on the crystal's structure and ground state.", "Without spin–orbit coupling, the gap in r²SCAN of a compound of Pb, Bi or Po can be far wider than the real one, as it is in PbTe and Bi₂Te₃.", "With spin–orbit coupling a gap in r²SCAN is usually too narrow, so it needn't be nearer the real one than the gap without."], "structure": {"cell": {"a": 8.515, "b": 5.21, "c": 9.663}, "sites": [["Sr", "4c", 0.0209, 0.25, 0.1819], ["Ca", "4c", 0.1487, 0.25, 0.5715], ["Pb", "4c", 0.2648, 0.25, 0.8919]], "relaxed_in": "r²SCAN", "starting_structure": "a measured one from the Crystallography Open Database"}, "values": {"filled_shells": {"Pb 6s": {"electrons_per_atom": 1.8, "centre_eV": -8.0, "lower_mark_eV": -8.2, "upper_mark_eV": -7.1}, "Pb 6p": {"electrons_per_atom": 4.5, "centre_eV": -1.09, "lower_mark_eV": -2.3, "upper_mark_eV": -0.4}}, "shares_within_0.3_eV_of_the_valence_band_top_percent": {"Pb 6p": 63, "Ca 3d": 19, "Sr 4d": 14, "the rest": 3}, "shares_within_0.3_eV_of_the_conduction_band_bottom_percent": {"Sr 4d": 52, "Ca 3d": 24, "Pb 6p": 5, "the rest": 18}, "shares_of_the_highest_filled_state_percent": {"Pb 6p": 60, "Ca 3d": 29, "Sr 4d": 10, "the rest": 2}, "shares_of_the_lowest_empty_state_percent": {"Sr 4d": 56, "Ca 3d": 23, "Pb 6p": 2, "the rest": 19}}, "ground_state": {"method": "r²SCAN", "program": "our DFT code", "energy_above_hull_meV_per_atom": 0, "magnetic_order": "none"}, "run_times": {"this_property": ["Our DFT code, r²SCAN single point with density of states, 2 runs (12 atoms, 72 k-points, 462-point k-mesh for the density of states): 31 to 42 s each on 16 vCPUs (AMD EPYC).", "Of these, the runs added for the analysis of the shells (methods run: r²SCAN) used 8.3 vCPU-minutes.", "Of these, the runs added for the analysis of the band edges (methods run: r²SCAN) used 11 vCPU-minutes.", "A calculation may also rest on runs that weren't added for it."]}}